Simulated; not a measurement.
{"formula": "SrSiN2", "space_group": "Cmce", "property": "elastic stiffness", "method": {"name": "r²SCAN, from the stresses under strains of about 1% with the atoms relaxed, at 0 K", "program": "dft", "known_error": "In our tests of r²SCAN on semiconductors and insulators without moments, the bulk modulus was typically 6% from the measured one (167 crystals), and the shear modulus 4%, mostly too high (57)."}, "notes": ["The constants are the independent ones, in Voigt's notation, with x along a and y in the plane of a and b.", "The remaining notes are on the crystal's structure and ground state.", "A measured crystal that otherwise matches it is reported with a distortion to a lower symmetry, which the calculated one lacks.", "The gap in r²SCAN is typically 20 to 30% too narrow, by our tests."], "values": {"bulk_modulus_GPa": null, "shear_modulus_GPa": null, "young_modulus_GPa": null, "poisson_ratio": null, "elastically_stable": false, "elastic_constants_GPa": {"C11": 302, "C12": 46.4, "C13": 48.3, "C22": 165, "C23": 83.1, "C33": 239, "C44": 30.8, "C55": 36.1, "C66": -12.0}, "density_g_per_cm3": 4.35}, "structure": {"cell": {"a": 5.497, "b": 11.045, "c": 7.234}, "sites": [["Sr", "8f", 0, 0.1694, 0.0677], ["Si", "8f", 0, 0.0549, 0.6412], ["N", "8e", 0.25, 0.387, 0.25], ["N", "8f", 0, 0.102, 0.4071]], "relaxed_in": "r²SCAN", "starting_structure": "a calculated one from the Open Quantum Materials Database"}, "ground_state": {"method": "r²SCAN", "program": "dft", "energy_above_hull_meV_per_atom": 0, "magnetic_order": "none"}, "notes_on_the_results": {"notes": ["The crystal is mechanically unstable, and has no moduli: the strain ε₆ lowers its energy."]}, "run_times": {"this_property": ["r²SCAN relaxation in a fixed cell for the elastic constants, 7 runs (16 atoms, 96 k-points): from 7 s to 22 s (both of those: 5 steps) on 16 vCPUs, summing to 93 s."]}}